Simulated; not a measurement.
{"formula": "Ca3MnGa3Ge2", "space_group": "P-62m", "property": "Bader charges", "method": {"name": "r²SCAN, with Bader's analysis of the density", "program": "our DFT code", "known_error": "In our tests on over 100 crystals, our DFT code's and VASP's mean charges of an element differed by 0.01 e in the median, and by about 0.3 e at most, in perchlorates, where our DFT code's match a calculation with all the electrons."}, "notes": ["A Bader charge is not an oxidation state: in a salt it's usually smaller, and in an alloy it also counts how the atoms share the space.", "Our own script averages the atoms' charges, and gives any maximum of the density on a bond between two like atoms of a non-metal or metalloid to those atoms.", "Electrons between the atoms, as in an electride, count as an atom's unless the density has a maximum there.", "The remaining notes are on the crystal's structure and ground state.", "r²SCAN can give a metal moments that are too large, or that the real one lacks, and can choose the wrong order."], "caution": "The crystal's structure or ground state is in some doubt; see the notes after the results.", "values": {"mean_charges_e": {"Ca": 1.33, "Mn": 0.0, "Ga": -0.45, "Ge": -1.33}, "mean_basin_volumes_Å3": {"Ca": 13.8, "Mn": 19.0, "Ga": 22.7, "Ge": 29.1}}, "structure": {"cell": {"a": 7.046, "c": 4.343}, "sites": [["Ca", "3f", 0.4284, 0, 0], ["Mn", "1a", 0, 0, 0], ["Ga", "3g", 0.7609, 0, 0.5], ["Ge", "2d", "1/3", "2/3", 0.5]], "relaxed_in": "r²SCAN", "starting_structure": "a calculated one from the Alexandria database"}, "ground_state": {"method": "r²SCAN", "program": "our DFT code", "energy_above_hull_meV_per_atom": 106, "magnetic_order": "antiferromagnetic"}, "notes_on_the_results": {"notes": ["The remaining notes are on the crystal's structure and ground state.", "A non-collinear magnetic order, of which none was calculated, is likely to be lower.", "In its magnetic order, a distortion shifts atoms by up to 0.01 Å, which is averaged out in the structure that is given."]}, "run_times": {"this_property": ["Our DFT code, r²SCAN single point with Bader charges (18 atoms, 288 k-points, spin-polarised): 47 s on 16 vCPUs (AMD EPYC)."]}}